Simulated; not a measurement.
{"formula": "C13H11N3O2S", "space_group": "P-1", "property": "orbital make-up of the electronic states", "method": {"name": "r²SCAN+rVV10, with Löwdin's projections of the states", "program": "our DFT code", "known_error": "In our tests on 61 crystals, our DFT code and VASP agreed within 0.05 eV on a centre and 1 point on a share nine times in ten, but another choice of orbitals often changes a share by 10 to 60% of itself, and typically moves a centre by 0.1 eV, or by 0.3 for an early metal's d and 0.7 for a metal's p."}, "notes": ["Our DFT code projects the states on free atoms' orbitals, made orthogonal by Löwdin's method, and our own script averages over energy, so counts and shares are approximate.", "A shell's centre is the mean energy of the middle 80% of its filled states, over all its element's atoms, and its marks are the means around their 10% and 90% points. Its count includes its share of the bonds, so a formally empty shell has one too.", "Energies are from the valence-band top, and states are counted down to −12 eV. A shell may have gaps between its marks, so its centre is a mean and needn't be a level. Weight in a distant band can pull a mark far out, and the centre too.", "The shares of the highest filled and the lowest empty state are means over any states that are degenerate with them. Those within 0.3 eV can differ, since a flatter band nearby can outweigh that state.", "The rest of the states lies in shells that aren't named, such as most elements' outer s, or in no orbital, as between the atoms.", "The remaining notes are on the crystal's structure and ground state.", "In a crystal of molecules, the gap in r²SCAN+rVV10 was typically 35 to 45% narrower than by G₀W₀ in our tests."], "caution": "Some of these results are doubtful; see the notes after them.", "values": {"filled_shells": {"C 2p": {"electrons_per_atom": 2.9, "centre_eV": -4.44, "lower_mark_eV": -9.3, "upper_mark_eV": -0.7}, "H 1s": {"electrons_per_atom": 0.7, "centre_eV": -5.31, "lower_mark_eV": -9.9, "upper_mark_eV": -2.7}, "O 2p": {"electrons_per_atom": 4.8, "centre_eV": -3.74, "lower_mark_eV": -7.1, "upper_mark_eV": -2.3}, "N 2p": {"electrons_per_atom": 3.2, "centre_eV": -4.5, "lower_mark_eV": -10.4, "upper_mark_eV": -0.8}, "S 3p": {"electrons_per_atom": 1.6, "centre_eV": -7.65, "lower_mark_eV": -11.1, "upper_mark_eV": -4.4}}, "shares_within_0.3_eV_of_the_valence_band_top_percent": {"C 2p": 76, "N 2p": 22, "O 2p": 1, "the rest": 1}, "shares_within_0.3_eV_of_the_conduction_band_bottom_percent": {"C 2p": 48, "N 2p": 40, "S 3p": 3, "O 2p": 2, "H 1s": 1, "the rest": 6}, "shares_of_the_highest_filled_state_percent": {"C 2p": 76, "N 2p": 22, "O 2p": 1, "the rest": 1}, "shares_of_the_lowest_empty_state_percent": {"C 2p": 51, "N 2p": 39, "S 3p": 2, "O 2p": 1, "H 1s": 1, "the rest": 5}}, "structure": {"cell": {"a": 7.138, "b": 9.126, "c": 9.802, "alpha": 99.21, "beta": 104.93, "gamma": 101.73}, "sites": [["C", "2i", 0.0587, 0.0889, 0.2484], ["C", "2i", 0.0673, 0.3024, 0.4895], ["C", "2i", 0.0853, 0.8344, 0.5614], ["C", "2i", 0.0881, 0.9392, 0.6832], ["C", "2i", 0.1719, 0.6219, 0.9006], ["C", "2i", 0.2098, 0.2251, 0.3025], ["C", "2i", 0.2009, 0.4873, 0.9433], ["C", "2i", 0.2144, 0.3335, 0.4219], ["C", "2i", 0.2402, 0.8668, 0.485], ["C", "2i", 0.256, 0.7575, 0.0043], ["C", "2i", 0.3124, 0.4914, 0.0853], ["C", "2i", 0.3656, 0.7597, 0.1466], ["C", "2i", 0.3973, 0.6278, 0.1906], ["H", "2i", 0.0566, 0.0047, 0.1562], ["H", "2i", 0.0731, 0.3839, 0.585], ["H", "2i", 0.0902, 0.6193, 0.7902], ["H", "2i", 0.1715, 0.8293, 0.368], ["H", "2i", 0.2044, 0.0462, 0.7247], ["H", "2i", 0.2419, 0.8656, 0.9764], ["H", "2i", 0.3318, 0.4393, 0.4627], ["H", "2i", 0.3164, 0.9888, 0.5124], ["H", "2i", 0.3528, 0.8029, 0.5152], ["H", "2i", 0.4282, 0.8696, 0.2231], ["H", "2i", 0.4858, 0.6308, 0.2992], ["O", "2i", 0.426, 0.1157, 0.1556], ["O", "2i", 0.4332, 0.6218, 0.6818], ["N", "2i", 0.1364, 0.3371, 0.8658], ["N", "2i", 0.1985, 0.2498, 0.9477], ["N", "2i", 0.3101, 0.34, 0.0825], ["S", "2i", 0.4009, 0.2585, 0.2218]], "relaxed_in": "r²SCAN+rVV10", "starting_structure": "a measured one from the Crystallography Open Database"}, "ground_state": {"method": "r²SCAN+rVV10", "program": "our DFT code", "energy_above_hull_meV_per_atom": 292, "magnetic_order": "none"}, "notes_on_the_results": {"notes": ["What a shell has below the lowest energy that is counted, as in the 2s bands of N, O and F, is left out, so its count can be short. That limit may run through a band here, so the marks and centres of N 2p and S 3p may depend on it."]}, "run_times": {"this_property": ["Our DFT code, r²SCAN+rVV10 single point with density of states (60 atoms, 36 k-points, 378-point k-mesh for the density of states): 88 s on 16 vCPUs (AMD EPYC)."]}}